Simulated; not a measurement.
{"formula": "CaTi2Sb2O", "space_group": "P4/mmm", "property": "magnetic ground state among collinear orders", "method": {"name": "r²SCAN", "program": "dft", "known_error": "On metals with no moment on V to Ni or in an f shell in our tests, it told rightly whether a magnet has a net moment or is an antiferromagnet in 4 of 7, gave moments to 7 of 18 that have no magnetic order, and made weak magnets' moments several times too large. Its competing phases and elements may have used any of our builds. Put on one zero, their energies agreed within 0.13 meV per atom in nine of ten, but about one magnetic run in fifty ended in another state."}, "notes": ["The moments are spins alone, and a site's is that within a sphere whose radius is about 0.4 of its atom's shortest bond.", "The values with spin–orbit coupling rest on a further run, with no atom moved and the spins started along c. All the others leave it out.", "r²SCAN can give a metal moments that are too large, or that the real one lacks, and can choose the wrong order."], "caution": "Some of these results are doubtful; see the notes after them.", "values": {"magnetic_order": "antiferromagnetic", "kind_of_order_is_decided_in_this_method": true, "net_moment_μB_per_formula_unit": 0.0, "site_moments_μB": {"Ti": [0.45, -0.45], "Sb": [0.05, -0.05, 0.0]}, "with_spin_orbit": {"sizes_of_spin_moments_μB": {"Ti": 0.45}}, "without_it_on_the_same_k_points": {"sizes_of_spin_moments_μB": {"Ti": 0.45}}, "list_of_orders": [{"order": "the ground state's order (spins opposed in half of the Ti–Ti pairs at 2.86 Å, half at 4.04 Å and all at 7.81 Å)", "energy_meV_per_magnetic_atom": -18.9}, {"order": "spins opposed in half of the Ti–Ti pairs at 2.86 Å, half at 4.04 Å and none at 7.81 Å (0.2 to 0.5 μB on Ti)", "energy_meV_per_magnetic_atom": -7.4}, {"order": "spins opposed in none of the Ti–Ti pairs at 2.86 Å, none at 4.04 Å and all at 7.81 Å (0.3 μB on Ti)", "energy_meV_per_magnetic_atom": -3.4}, {"order": "parallel spins (0.3 μB on Ti)", "energy_meV_per_magnetic_atom": 0}]}, "structure": {"cell": {"a": 4.056, "c": 7.747}, "sites": [["Ca", "1a", 0, 0, 0], ["Ti", "2e", 0, 0.5, 0.5], ["Sb", "2h", 0.5, 0.5, 0.2357], ["O", "1b", 0, 0, 0.5]], "relaxed_in": "r²SCAN", "starting_structure": "a calculated one, made by putting other elements into a structure from the Materials Project or the Crystallography Open Database and relaxing it with the learned potential PET-OMat"}, "ground_state": {"method": "r²SCAN", "program": "dft", "energy_above_hull_meV_per_atom": 49}, "notes_on_the_results": {"notes": ["By their coarse meshes of k-points, the list's energies can be several meV off.", "In a separate calculation of its elastic constants at 0 K, a strain lowered the structure's energy, so it came out mechanically unstable. These values are for it undistorted.", "Spins are opposed in half of the Ti–Ti pairs at 2.87 Å and in half at 4.06 Å. The pairs that O bridges at over 140° are Ti–O–Ti at 4.06 Å (180°), all opposed.", "This is the lowest state found from nine collinear starts. The list's distances and energies, per Ti, are from rougher runs with fewer k-points, on the structure relaxed from parallel spins. With the two compared states relaxed and with the full k-points, this state lies 23 meV per Ti below parallel spins. The list leaves out the state without moments, which lies at +9.9.", "In its magnetic order, a distortion shifts atoms by up to 0.03 Å, which is averaged out in the structure that is given.", "The ground state's bands, in r²SCAN, touch or overlap only slightly, and that functional can close a real gap."]}}